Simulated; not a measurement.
{"formula": "TaNb", "space_group": "P2_1/m", "property": "optical response and colour of a metal", "method": {"name": "r²SCAN", "program": "dft", "known_error": "In our tests on 21 metals, its reflectance near 633 nm missed the measured one by 4 percentage points in the median, but by 19 to 28 in copper, TiN and AuAl₂, and in an earlier test by 38 in VN."}, "notes": ["The spectrum is that of independent particles, without local fields or spin–orbit coupling. The free electrons' damping isn't calculated, but taken as 0.1 eV. The transitions between bands are smeared by 0.1 eV, and their lifetimes, which would smooth peaks and dips, are left out.", "A reflectance is a flat surface's at normal incidence, and the colour is that of its mirror reflection in daylight. They and ε are means over polarisations. The film is free-standing and has that mean ε, and the sunlight is AM1.5G. The sphere is far smaller than the wavelength, and a value for a range is a mean over photon energy. The dip is the lowest clear local minimum from 390 to 750 nm, and its place is only rough.", "The lowest plasmon is taken as the first energy at which ε₁ rises through zero with an ε₂ under 2, or under 5 if that zero is sharp. The strongest peak of energy loss can lie far higher. Over 8 eV ε₁ often grazes zero, so the plasmon can be many eV wide, and another zero could have counted. Its energy hasn't been tested against measurement."], "values": {"unscreened_plasma_energy_of_free_electrons_eV": 7.5, "least_unscreened_plasma_energy_over_polarisations_eV": 7.03, "polarisation_of_plasmon_and_onset": "in the direction in which the crystal conducts best", "lowest_plasmon_eV": 10.01, "interband_onset_eV": null, "reflectance_percent": {"450 nm": 49, "550 nm": 45, "633 nm": 50, "650 nm": 54}, "permittivity_at_633_nm": {"ε1": -3.0, "ε2": 11}, "dip_in_reflectance": {"wavelength_nm": 560, "reflectance_percent": 45}, "interband_ε2": {"0.5 eV": 80, "0.75 eV": 21, "1 eV": 12, "1.25 eV": 11, "1.5 eV": 11, "2 eV": 11, "3 eV": 18, "5 eV": 21}, "plasmonic_quality_−ε1/ε2_at_633_nm": 0.27, "colour_CIELAB": {"L*": 74, "a*": 4, "b*": -3, "C*": 5}, "sunlight_absorbed_by_an_opaque_piece_percent": 31, "daylight_through_a_10_nm_film_percent": 32, "width_of_hyperbolic_range_eV": 0.0, "absorption_of_a_small_sphere_in_water_um2_per_um3": {"400 to 700 nm": 16, "700 to 1350 nm": 4.1}, "mean_interband_ε2_from_800_to_2500_nm": 20}, "structure": {"cell": {"a": 2.867, "b": 4.663, "c": 5.485, "beta": 100.18}, "sites": [["Ta", "2e", 0.1412, 0.25, 0.3763], ["Nb", "2e", 0.613, 0.25, 0.8756]], "relaxed_in": "r²SCAN", "starting_structure": "a calculated one from the Alexandria database"}, "ground_state": {"method": "r²SCAN", "program": "dft", "energy_above_hull_meV_per_atom": 3, "magnetic_order": "none"}, "notes_on_the_results": {"notes": ["The free electrons' plasma energy is 7.50 eV (8.2 at 25° from c, 7.2 along b and 7.0 at 35° from a). The plasmon is given for light polarised in the direction in which the crystal conducts best. That polarisation's ε₁ first rises through zero at 2.06 eV, but with an ε₂ of 12 that is too damped to count as a plasmon. The lowest zero that is sharp, or has little loss, is the plasmon at 10.01 eV.", "Up to 8 eV, the mean ε₂ of the transitions between bands has local peaks of 18 at 3.0 eV and 22 at 5.2 eV. For light polarised in the direction in which the crystal conducts best, the ε₂ of the transitions between bands is already over 1 at 0.3 eV, the lowest energy that is looked at, so no onset is given. A clear window, in which it stays under 1 just above the plasmon, is looked for only where the plasmon lies under 5 eV.", "At 633 nm, depending on the polarisation, the reflectance runs from 49 to 52%, a contrast of 3 points.", "Between 0.5 and 5 eV, a small sphere of it in water absorbs with its most prominent peak at 1.94 eV, where its cross-section for each volume is 19 μm² per μm³ and ε is −4.0 + 11i for the polarisation that absorbs most. By 5 eV that cross-section has risen further, to 24. The sphere's plasmon needs ε₁ near −3.5 and a small ε₂.", "From 3.15 eV to 3.48 eV, ε₁ is negative for one polarisation and positive for another, and that is the widest of several such stretches. But to count as hyperbolic it has to be larger in size than ε₂ in both, and no such range is 0.05 eV wide. Within that stretch it comes nearest at 3.20 eV, where ε is −0.40 + 18i at 3° from a and 0.43 + 18i nearly perpendicular to the ab plane."]}, "run_times": {"this_property": ["r²SCAN single point with independent-particle optics (4 atoms, 832 k-points, 416-point k-mesh for the optics, 70 bands, k·p interpolation between the k-points): 82 s on 4 vCPUs (Intel Xeon)."]}}